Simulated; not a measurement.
{"formula": "CoV2O6", "space_group": "P-1", "property": "effective masses", "method": {"name": "r²SCAN+U without spin–orbit coupling or phonons, as the bare bands' conductivity masses, averaged over each edge's carriers at 300 K", "program": "The DFT code and BoltzTraP2 26.3.1"}, "notes": ["A carrier's mass is the harmonic mean over directions.", "The distance to the next band is the least at one k-point, among the states within 0.1 eV of the edge.", "A density-of-states mass is that of one band with both spins which would hold as many carriers.", "The moments are held in their order, which a real crystal may have lost at 300 K. Another order, even of nearly the same energy, can halve or double a heavy mass.", "Values are capped at 50 mₑ. A heavier mass is only rough, and the interpolation's noise can make it far too light.", "These masses can depend strongly on the U, and with the same U two codes differed by a quarter in one of our tests. Real carriers in such a crystal may hop as small polarons, which are left out.", "Coordinates of k are in the reciprocal axes of the conventional cell.", "The remaining notes are on the crystal's structure and ground state.", "In our tests on oxides, the gap in r²SCAN with a U missed measured ones by 0.5 eV on average, and was about as often too wide as too narrow.", "r²SCAN+U can choose the wrong magnetic order, or give one to a crystal that really has none."], "caution": "Some of these results are doubtful; see the notes after them.", "structure": {"cell": {"a": 4.799, "b": 7.198, "c": 8.866, "alpha": 102.11, "beta": 90.15, "gamma": 93.88}, "sites": [["Co", "1a", 0, 0, 0], ["Co", "2i", 0.0137, 0.0143, 0.6671], ["V", "2i", 0.1196, 0.5823, 0.7632], ["V", "2i", 0.4545, 0.7121, 0.1066], ["V", "2i", 0.4583, 0.7122, 0.4687], ["O", "2i", 0.1076, 0.8211, 0.8009], ["O", "2i", 0.172, 0.8446, 0.1405], ["O", "2i", 0.173, 0.8438, 0.48], ["O", "2i", 0.2029, 0.5237, 0.2536], ["O", "2i", 0.2981, 0.5252, 0.5858], ["O", "2i", 0.2976, 0.5273, 0.9224], ["O", "2i", 0.3412, 0.1686, 0.3936], ["O", "2i", 0.3443, 0.1676, 0.9897], ["O", "2i", 0.3654, 0.2171, 0.7011]], "relaxed_in": "r²SCAN+U (U = 2.3 eV on Co and 1 eV on V)", "starting_structure": "a measured one from the Crystallography Open Database"}, "values": {"electron_mass_mₑ": 3.9, "electron_masses_by_direction_mₑ": {"at 6° from c": 2.1, "at 5° from the normal to the bc plane": 4.0, "at 5° from the normal to the ac plane": 26}, "electron_density_of_states_mass_mₑ": 4.2, "effective_density_of_conduction_states_at_300_K_per_cm3": 2.2e+20, "conduction_bottom_at": "zone-boundary point k = (0.5, 0, 0)", "distance_to_the_next_conduction_band_of_its_spin_eV": 0.01, "distance_to_the_conduction_bottom_of_the_other_spin_eV": 0.08, "hole_mass_mₑ": 5.4, "hole_masses_by_direction_mₑ": {"at 16° from c": 3.2, "at 16° from a": 4.4, "normal to the ac plane": "over 50"}, "hole_density_of_states_mass_mₑ": 4.4, "effective_density_of_valence_states_at_300_K_per_cm3": 2.4e+20, "valence_top_at": "zone-boundary point k = (0, 0.5, −0.5)", "distance_to_the_next_valence_band_of_its_spin_eV": 0.09, "distance_to_the_valence_top_of_the_other_spin_eV": 0.21}, "ground_state": {"method": "r²SCAN+U", "program": "dft", "energy_above_hull_meV_per_atom": 0, "magnetic_order": "ferromagnetic", "kind_of_order_is_decided_in_this_method": false}, "notes_on_the_results": {"notes": ["Holes, whose edge lies at the zone-boundary point k = (0, 0.5, −0.5): 3.22 mₑ at 16° from c, 4.40 at 16° from a and 69 normal to the ac plane, with a harmonic mean of 5.43. Their density-of-states mass, that of one band with both spins which would hold as many carriers as all their valleys do, is 4.45 mₑ. At the edge's own wavevector, the next band of its spin lies 0.35 eV lower. Among the states within 0.1 eV of the edge, that vertical distance falls to about 0.09 eV. The other spin's edge lies about 0.21 eV lower.", "The remaining notes are on the crystal's structure and ground state.", "The magnetic order is undecided, since the lowest states are too close to rank with confidence."], "on_the_method": {"known_error": "We have no test on magnets or on bands as narrow as its electrons' and holes', whose masses depend strongly on the functional and the U, and whose real carriers often hop as small polarons."}}, "run_times": {"this_property": ["r²SCAN+U single point with band energies, 9 runs (27 atoms, 160 k-points, spin-polarised): from 33 s (bands at 2 k-points) to 80 s (bands at 160 k-points) on 16 vCPUs (AMD EPYC), summing to 9.3 min.", "BoltzTraP2, band interpolation and Boltzmann transport (27 atoms, 18 bands, 619 irreducible k-points): 13 s on 4 vCPUs (Intel Xeon).", "Together these used 2.5 vCPU-hours."]}}